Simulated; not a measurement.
{"formula": "Cu10Hg3Zn2Sn5S20", "space_group": "C2", "property": "Bader charges", "method": {"name": "r²SCAN, with Bader's analysis of the density", "program": "our DFT code", "known_error": "In our tests on over 100 crystals, our DFT code's and VASP's mean charges of an element differed by 0.01 e in the median, and by about 0.3 e at most, in perchlorates, where our DFT code's match a calculation with all the electrons."}, "notes": ["Sites are numbered by element in the order of the structure's list, and are given only where an element's atoms differ by 0.05 e or more.", "A Bader charge is not an oxidation state: in a salt it's usually smaller, and in an alloy it also counts how the atoms share the space.", "Our own script averages the atoms' charges, and gives any maximum of the density on a bond between two like atoms of a non-metal or metalloid to those atoms.", "The values leave out spin–orbit coupling.", "The remaining notes are on the crystal's structure and ground state.", "r²SCAN puts Cu's and Ag's filled d levels too high, so such a compound's gap is typically 0.6 to 1.1 eV too narrow, and can close."], "caution": "The crystal's structure or ground state is in some doubt; see the notes after the results.", "structure": {"cell": {"a": 12.218, "b": 5.508, "c": 24.617, "beta": 90.49}, "sites": [["Cu", "4c", -0.0058, 0, 0.2557], ["Cu", "4c", 0.105, 0.5008, 0.6449], ["Cu", "4c", 0.0957, 0.5053, 0.1529], ["Cu", "4c", 0.1979, 0.0042, 0.0504], ["Cu", "4c", 0.202, -0.0039, 0.5485], ["Hg", "2a", 0, 0.5002, 0], ["Hg", "4c", 0.2081, 0.5016, 0.7958], ["Zn", "4c", 0.0949, -0.0017, 0.4031], ["Sn", "2b", 0, 0.4981, 0.5], ["Sn", "4c", 0.1031, 0.0024, 0.8974], ["Sn", "4c", 0.1915, 0.5002, 0.3067], ["S", "4c", 0.0408, 0.7631, 0.8196], ["S", "4c", 0.0352, 0.7576, 0.3295], ["S", "4c", 0.0581, 0.2393, 0.5754], ["S", "4c", 0.0584, 0.2447, 0.0822], ["S", "4c", 0.1274, 0.2681, 0.2284], ["S", "4c", 0.1469, 0.2398, 0.7151], ["S", "4c", 0.1564, 0.7521, 0.4755], ["S", "4c", 0.1652, 0.7648, 0.9755], ["S", "4c", 0.2351, 0.7461, 0.1217], ["S", "4c", 0.2512, 0.7362, 0.6183]], "relaxed_in": "r²SCAN", "starting_structure": "a calculated one from the Materials Project"}, "values": {"mean_charges_e": {"Cu": 0.54, "Hg": 0.56, "Zn": 0.95, "Sn": 1.52, "S": -0.83}, "charges_of_unlike_sites_e": {"S1": -0.79, "S2": -0.88, "S3": -0.89, "S4": -0.79, "S5": -0.79, "S6": -0.79, "S7": -0.89, "S8": -0.79, "S9": -0.79, "S10": -0.89}, "mean_basin_volumes_Å3": {"Cu": 14.0, "Hg": 24.0, "Zn": 13.4, "Sn": 18.9, "S": 24.8}}, "ground_state": {"method": "r²SCAN", "program": "our DFT code", "energy_above_hull_meV_per_atom": 8, "magnetic_order": "none"}, "notes_on_the_results": {"notes": ["The remaining notes are on the crystal's structure and ground state.", "The ground state's band edges weren't searched for again with spin–orbit coupling, so its gap with that may be too wide."]}, "run_times": {"this_property": ["Our DFT code, r²SCAN single point with Bader charges (40 atoms, 54 k-points): 99 s on 16 vCPUs (AMD EPYC)."]}}